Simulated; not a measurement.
{"formula": "Ge4SeS3", "space_group": "P-1", "property": "point defect", "of": {"defect": "F on Se's site"}, "method": {"name": "HSE06 supercell at one k-point, with the atoms relaxed from where r²SCAN+rVV10 left them after a search in PBEsol, and corrected for its size, with r²SCAN+rVV10's changes of energy in a larger supercell of 144 atoms", "program": "VASP 6.6.1, with our DFT code for the band gap and the permittivities, and pydefect 0.10.1 for the correction", "known_error": "Twenty donors' levels were 0.13 eV from measured ones on average, but the eight deeper than 0.1 eV were 0.3 off and the worst 1.2; those tests had no larger supercell and no relaxation in the hybrid."}, "notes": ["Charges from +1 to −1 were calculated, in a supercell of 64 atoms whose images lie 11.5 Å apart. There, at one mean-value k-point, away from Γ, VASP relaxed 13 defect structures with PBEsol, and then, with r²SCAN+rVV10, the best at each charge that the defect held. A relaxation stops, often at its first step in the second functional, once it is predicted to gain under 4 meV more in the first or 8 meV in the second, and that gain is counted. One that runs out of steps may have up to 50 meV left. The size correction (after Kumagai and Oba) uses a static permittivity of 17 to 21 by axis.", "Only the nearest neighbours are listed, so longer bonds may be left out.", "The remaining notes are on the crystal's structure and ground state.", "The gap in r²SCAN+rVV10 is typically 20 to 30% too narrow, by our tests."], "structure": {"cell": {"a": 5.772, "b": 5.772, "c": 11.264, "alpha": 101.97, "beta": 101.65, "gamma": 101.43}, "sites": [["Ge", "2i", 0.114, 0.2517, 0.117], ["Ge", "2i", 0.2436, 0.624, 0.6295], ["Ge", "2i", 0.2426, 0.8628, 0.3712], ["Ge", "2i", 0.3783, 0.2492, 0.8776], ["Se", "2i", 0.2989, 0.2984, 0.3498], ["S", "2i", 0.194, 0.2135, 0.6569], ["S", "2i", 0.2077, 0.6945, 0.1495], ["S", "2i", 0.2967, 0.8087, 0.8512]], "relaxed_in": "r²SCAN+rVV10", "starting_structure": "an ordered model of a disordered alloy, made by putting other elements into a structure from the Materials Project or the Crystallography Open Database and relaxing it with the learned potential PET-OMat"}, "values": {"host_band_gap_eV": 1.64, "stable_charges": [1, -1], "further_charges_may_be_stable": true, "transition_levels": [{"charges": "+1/-1", "above_valence_band_eV": 1.16, "below_conduction_band_eV": 0.48}]}, "ground_state": {"method": "r²SCAN+rVV10", "program": "our DFT code", "energy_above_hull_meV_per_atom": 27, "magnetic_order": "none"}, "notes_on_the_results": {"notes": ["VASP then relaxed the perfect cell and three of the defect's structures in HSE06, on the same lattice but without dispersion forces. The perfect cell's atoms moved by up to 0.01 Å, which gained 0.02 eV, and the defect's structures were given the same moves beforehand. The valence-band top is the perfect cell's highest level, moved by r²SCAN's step from its k-point to the true top. The gap of 1.64 eV is HSE06's by our DFT code on r²SCAN's structure, plus the 0.01 eV by which relaxing widened it at the cell's k-point.", "With r²SCAN+rVV10, VASP also relaxed the states that are stable or nearly so in a larger supercell, of 144 atoms whose images lie 15.3 Å apart, and corrected them likewise. That changed their energies by −0.02 eV at +1, −0.03 eV at 0 and −0.06 eV at −1. HSE06 wasn't run in that cell, and its energies at those charges are given the same changes.", "As the Fermi level rises through the gap, the defect's charge goes from +1 to −1. (+1/−1) lies 1.16 eV above the valence-band top and 0.48 eV below the conduction-band bottom. It takes more than one electron at once, but there the charge 0 lies 0.05 eV higher, so near that a negative U isn't shown.", "Counting from the valence-band top, the study from r²SCAN+rVV10's energies, in HSE06's gap of 1.63 eV on r²SCAN's structure, has (+1/−1) at 1.08 eV.", "At a charge of +1, it has 2 Ge at 2.04 to 2.11 Å, where Se had 3 Ge at 2.54 Å, and lies 0.7 Å off the site, and one Ge atom has moved 0.7 Å away from the defect's site. At a charge of −1, it has 1 Ge at 1.87 Å, where Se had 3 Ge at 2.54 Å, and lies 0.7 Å off the site, and one Ge atom has moved 1.0 Å off its site.", "The defect's own relaxation in HSE06 gained 0.02 eV at +1, 0.02 eV at 0 and 0.02 eV at −1.", "The following capture's numbers are only for information, and aren't settled, since one of its two states isn't counted as stable. At a charge of −1 the defect can capture a hole from the valence-band top, which frees 1.11 eV. The atoms then move, by 9.7 amu^½ Å in mass-weighted distance, and give 0.45 eV to phonons, so the emission peaks at 0.66 eV. Of that relaxation, 0.06 eV is the correction for the cell's size, mostly for the ions' polarisation beyond it. The motion and its forces are only those within the cell. By the forces that set off that motion, the phonons' mean energy is 14 meV, and so the Huang–Rhys factor is 32. That makes the band 0.19 eV wide at half its height in the cold, and 0.37 eV at 300 K. The two states' parabolas cross 0.24 eV up, which is the classical barrier to capture without light. Any error in HSE06's gap passes into these energies. This capture is at the level (0/−1), 1.11 eV above the valence-band top and 0.53 eV below the conduction-band bottom. That isn't among the levels above, since the state at a charge of 0 misses being stable by 0.05 eV where it comes nearest. In that state, with one unpaired electron and 53% of the atoms' spin on one Ge, it has 2 Ge at 2.00 to 2.09 Å, where Se had 3 Ge at 2.54 Å, and lies 0.9 Å off the site."]}, "run_times": {"this_property": ["Our DFT code, r²SCAN single point, 2 runs (16 atoms): 17 s (32 k-points) and 72 s (120 k-points) on 4 vCPUs (Intel Xeon).", "Our DFT code, r²SCAN single point with band energies (16 atoms, 32 k-points, bands at 139 k-points): 3 s on one H100 GPU.", "Our DFT code, r²SCAN single point with band energies, 3 runs (16 atoms): from 23 s (32 k-points, bands at 15 k-points) to 30 s (64 k-points, bands at 4 k-points) on 4 vCPUs (Intel Xeon), summing to 81 s.", "Our DFT code, HSE06 single point with band energies (16 atoms, 60 k-points, bands at 6 k-points): 4.5 min on 32 vCPUs (AMD EPYC).", "Our DFT code, r²SCAN DFPT Γ-point phonons, permittivity and Born charges with their ground state (16 atoms, 84 k-points, further k-points of its own for the field's response): 2.9 min on 16 vCPUs (AMD EPYC).", "pydefect, finite-size charge corrections, 16 runs: 2 s each on 4 vCPUs, summing to 32 s.", "Its runs, timed or not, include those on the perfect crystal, and the semilocal search for the defect's structures."]}}